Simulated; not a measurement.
{"formula": "C9H9NO2", "space_group": "P-1", "property": "band gap under pressure", "method": {"name": "r²SCAN+rVV10, from cells of slightly less and more volume with the shape and atoms relaxed, at 0 K", "program": "dft", "known_error": "In our tests of r²SCAN on nine mostly stiff crystals without moments, the gap's dE/d ln V was on average 1.0 eV from the measured one and its dE/dP 7 meV per GPa, though a soft crystal's error per GPa can be many times that."}, "notes": ["Its molecules, chains or layers are only weakly bound to one another, so the modulus, and any slope per GPa, is rough.", "The remaining notes are on the crystal's structure and ground state.", "In a crystal of molecules, the gap in r²SCAN+rVV10 was typically 35 to 45% narrower than by G₀W₀ in our tests."], "caution": "Some of these results are doubtful; see the notes after them.", "structure": {"cell": {"a": 7.114, "b": 7.891, "c": 8.151, "alpha": 61.98, "beta": 81.83, "gamma": 65.18}, "sites": [["C", "2i", 0.0221, 0.3952, 0.273], ["C", "2i", 0.066, 0.792, 0.3582], ["C", "2i", 0.1142, 0.0991, 0.5787], ["C", "2i", 0.1569, 0.196, 0.3927], ["C", "2i", 0.1591, 0.4964, 0.6642], ["C", "2i", 0.2018, 0.5913, 0.4782], ["C", "2i", 0.236, 0.797, 0.9088], ["C", "2i", 0.2615, 0.8826, 0.7033], ["C", "2i", 0.2994, 0.284, 0.8035], ["H", "2i", 0.0564, 0.4689, 0.1293], ["H", "2i", 0.1028, 0.8644, 0.215], ["H", "2i", 0.0813, 0.7967, 0.9401], ["H", "2i", 0.252, 0.8983, 0.9577], ["H", "2i", 0.2984, 0.1153, 0.3436], ["H", "2i", 0.3399, 0.512, 0.4236], ["H", "2i", 0.3533, 0.6382, 0.9823], ["H", "2i", 0.4337, 0.9709, 0.1549], ["H", "2i", 0.4996, 0.2159, 0.6103], ["O", "2i", 0.2586, 0.2159, 0.9703], ["O", "2i", 0.4015, 0.7793, 0.6392], ["N", "2i", 0.4679, 0.1715, 0.7459]], "relaxed_in": "r²SCAN+rVV10", "starting_structure": "a measured one from the Crystallography Open Database"}, "values": {"gap_slope_with_pressure_meV_per_GPa": -45.4, "gap_slope_with_log_volume_eV": 0.52, "least_direct_gap_slope_with_log_volume_eV": 1.64, "hydrostatic_bulk_modulus_GPa": 11.6}, "ground_state": {"method": "r²SCAN+rVV10", "program": "dft", "energy_above_hull_meV_per_atom": 154, "band_gap_eV": 3.12, "magnetic_order": "none"}, "notes_on_the_results": {"notes": ["With 2% less and more volume (steps of 0.02 in ln V), and the shape and atoms relaxed, the pressure changes by +0.24 and −0.22 GPa, which is a bulk modulus of 11.6 GPa. Each 1% of volume changes a by 0.06%, b by 0.63% and c by 0.39%, and the angles too.", "The r²SCAN+rVV10 gap changes by −13 meV when squeezed and by +8 meV when stretched, so dE/d ln V is 0.52 eV and dE/dP is −45.4 meV per GPa. The two sides differ, so that slope is rough.", "The least direct gap changes by −36 meV when squeezed and by +29 meV when stretched, so its dE/d ln V is 1.64 eV and its dE/dP is −141.9 meV per GPa.", "A slope of under 1 eV in the volume is within the method's error, so even its sign is unsure.", "The remaining notes are on the crystal's structure and ground state.", "Its volume ends 5% smaller than in the measured structure from which it began. The calculation leaves out thermal and zero-point expansion."]}, "run_times": {"this_property": ["r²SCAN+rVV10 relaxation in a fixed cell, 11 runs (42 atoms, 120 k-points): from 31 s (5 steps) to 1.7 min (9 steps) on 16 vCPUs (Intel Xeon), summing to 10 min.", "r²SCAN+rVV10 single point with band energies, 3 runs (42 atoms, 36 k-points): from 12 s (bands at 38 k-points) to 16 s (bands at 78 k-points) on 16 vCPUs (Intel Xeon), summing to 42 s.", "Together these used 2.9 vCPU-hours."]}}